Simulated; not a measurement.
{"formula": "KSc(SO4)2", "space_group": "P-3m1", "property": "shifts of the vibrations at Γ with pressure", "method": {"name": "harmonic modes at Γ, from force constants by perturbation theory in r²SCAN, in cells with 2% less and more volume, with the shape and atoms relaxed", "program": "The DFT code, with our own scripts for the modes and their slopes", "known_error": "In our tests on 14 insulators without moments, half of 62 measured slopes, all under 10 cm⁻¹ per GPa, were met within 0.4, and nine in ten within 1.1."}, "notes": ["A Grüneisen parameter is −d ln ν/d ln V, and a slope is that times the frequency over the bulk modulus, both at zero pressure and 0 K.", "A line whose frequency is imaginary or zero is given no shift.", "In our tests, two codes' Grüneisen parameters differed by up to 0.15 for lines above 170 cm⁻¹, and mostly by up to 0.4 for those from 90 to 150, and none under 90 was compared. For a line near 90 cm⁻¹ that pressure softens fast, they were −5.9 and −4.4.", "Polar modes are taken at their transverse frequencies.", "A negative frequency is an imaginary one.", "The remaining notes are on the crystal's structure and ground state.", "The gap in r²SCAN is typically 20 to 30% too narrow, by our tests."], "caution": "Some of these results are doubtful; see the notes after them.", "structure": {"cell": {"a": 5.244, "c": 7.539}, "sites": [["K", "1a", 0, 0, 0], ["Sc", "1b", 0, 0, 0.5], ["S", "2d", "1/3", "2/3", 0.2626], ["O", "2d", "1/3", "2/3", 0.0712], ["O", "6i", 0.1805, 0.8195, 0.3323]], "relaxed_in": "r²SCAN", "starting_structure": "a calculated one from the Materials Cloud three-dimensional crystals database, as copied in the data set Massive Atomic Diversity"}, "values": {"highest_mode_slope_cm-1_per_GPa": null, "highest_mode_gruneisen_parameter": null, "least_gruneisen_parameter_of_modes_from_50_cm-1": null, "modes": [{"frequency_cm-1": -79, "symmetry": "A2g", "allowed_in": "neither Raman nor infrared", "gruneisen_parameter": null, "slope_cm-1_per_GPa": null, "kinetic_energy_and_motion": "O 100%; turns SO₄ groups"}, {"frequency_cm-1": -27, "symmetry": "Eg", "allowed_in": "Raman", "gruneisen_parameter": null, "slope_cm-1_per_GPa": null, "kinetic_energy_and_motion": "O 94%; turns SO₄ groups"}, {"frequency_cm-1": 76, "symmetry": "Eu", "allowed_in": "infrared", "gruneisen_parameter": null, "slope_cm-1_per_GPa": null, "kinetic_energy_and_motion": "K 85%"}, {"frequency_cm-1": 89, "symmetry": "A1u", "allowed_in": "neither Raman nor infrared", "gruneisen_parameter": null, "slope_cm-1_per_GPa": null, "kinetic_energy_and_motion": "O 100%; turns SO₄ groups"}, {"frequency_cm-1": 124, "symmetry": "Eu", "allowed_in": "infrared", "gruneisen_parameter": null, "slope_cm-1_per_GPa": null, "kinetic_energy_and_motion": "O 99%; turns SO₄ groups"}, {"frequency_cm-1": 132, "symmetry": "A2u", "allowed_in": "infrared", "gruneisen_parameter": null, "slope_cm-1_per_GPa": null, "kinetic_energy_and_motion": "K 84%"}, {"frequency_cm-1": 178, "symmetry": "Eg", "allowed_in": "Raman", "gruneisen_parameter": null, "slope_cm-1_per_GPa": null, "kinetic_energy_and_motion": "O 79%, S 21%; shifts SO₄ groups"}, {"frequency_cm-1": 214, "symmetry": "A1g", "allowed_in": "Raman", "gruneisen_parameter": null, "slope_cm-1_per_GPa": null, "kinetic_energy_and_motion": "O 64%, S 36%; shifts SO₄ groups"}, {"frequency_cm-1": 269, "symmetry": "Eu", "allowed_in": "infrared", "gruneisen_parameter": null, "slope_cm-1_per_GPa": null, "kinetic_energy_and_motion": "Sc 74%, O 26%"}, {"frequency_cm-1": 376, "symmetry": "A2u", "allowed_in": "infrared", "gruneisen_parameter": null, "slope_cm-1_per_GPa": null, "kinetic_energy_and_motion": "Sc 81%; stretches Sc–O"}, {"frequency_cm-1": 416, "symmetry": "Eu", "allowed_in": "infrared", "gruneisen_parameter": null, "slope_cm-1_per_GPa": null, "kinetic_energy_and_motion": "O 100%; bends SO₄ groups"}, {"frequency_cm-1": 437, "symmetry": "Eg", "allowed_in": "Raman", "gruneisen_parameter": null, "slope_cm-1_per_GPa": null, "kinetic_energy_and_motion": "O 100%; bends SO₄ groups"}, {"frequency_cm-1": 574, "symmetry": "A2u", "allowed_in": "infrared", "gruneisen_parameter": null, "slope_cm-1_per_GPa": null, "kinetic_energy_and_motion": "O 73%, S 26%; bends SO₄ groups"}, {"frequency_cm-1": 596, "symmetry": "A1g", "allowed_in": "Raman", "gruneisen_parameter": null, "slope_cm-1_per_GPa": null, "kinetic_energy_and_motion": "O 80%, S 20%; bends SO₄ groups"}, {"frequency_cm-1": 628, "symmetry": "Eg", "allowed_in": "Raman", "gruneisen_parameter": null, "slope_cm-1_per_GPa": null, "kinetic_energy_and_motion": "O 67%, S 33%; bends SO₄ groups"}, {"frequency_cm-1": 640, "symmetry": "Eu", "allowed_in": "infrared", "gruneisen_parameter": null, "slope_cm-1_per_GPa": null, "kinetic_energy_and_motion": "O 64%, S 31%; bends SO₄ groups"}, {"frequency_cm-1": 1043, "symmetry": "Eg", "allowed_in": "Raman", "gruneisen_parameter": null, "slope_cm-1_per_GPa": null, "kinetic_energy_and_motion": "O 60%, S 40%; stretches S–O antisymmetrically"}, {"frequency_cm-1": 1049, "symmetry": "Eu", "allowed_in": "infrared", "gruneisen_parameter": null, "slope_cm-1_per_GPa": null, "kinetic_energy_and_motion": "O 58%, S 42%; stretches S–O antisymmetrically"}, {"frequency_cm-1": 1062, "symmetry": "A2u", "allowed_in": "infrared", "gruneisen_parameter": null, "slope_cm-1_per_GPa": null, "kinetic_energy_and_motion": "O 98%; stretches S–O symmetrically"}, {"frequency_cm-1": 1079, "symmetry": "A1g", "allowed_in": "Raman", "gruneisen_parameter": null, "slope_cm-1_per_GPa": null, "kinetic_energy_and_motion": "O 100%; stretches S–O symmetrically"}, {"frequency_cm-1": 1227, "symmetry": "A2u", "allowed_in": "infrared", "gruneisen_parameter": null, "slope_cm-1_per_GPa": null, "kinetic_energy_and_motion": "O 57%, S 42%; stretches S–O antisymmetrically"}, {"frequency_cm-1": 1304, "symmetry": "A1g", "allowed_in": "Raman", "gruneisen_parameter": null, "slope_cm-1_per_GPa": null, "kinetic_energy_and_motion": "O 56%, S 44%; stretches S–O antisymmetrically"}], "bulk_modulus_GPa": 23, "percent_change_of_axes_for_1_percent_of_volume": {"a": 0.08, "c": 0.83}}, "ground_state": {"method": "r²SCAN", "program": "dft", "energy_above_hull_meV_per_atom": 13, "magnetic_order": "none"}, "notes_on_the_results": {"notes": ["An imaginary frequency means that in r²SCAN the crystal would distort along that vibration. Moving the atoms along the vibration at 79i cm⁻¹ would lower the space group to P-3.", "No shift counts as a value, since the structure is unstable as calculated.", "Its harmonic spectrum, by frozen waves, has a mode of 79i cm⁻¹ at Γ, so the crystal may distort at 0 K, and all of this is for the undistorted structure.", "The remaining notes are on the crystal's structure and ground state.", "The crystal lies 13 meV per atom above another structure of this formula, one from the Materials Project in space group C2/m."]}, "run_times": {"this_property": ["r²SCAN relaxation in a fixed cell, 5 runs (12 atoms, 240 k-points): from 8 s (2 steps) to 12 s (5 steps) on 16 vCPUs (AMD EPYC), summing to 47 s.", "r²SCAN DFPT Γ-point phonons with their ground state, 3 runs (12 atoms, 75 k-points): 13 to 21 s each on 16 vCPUs (Intel Xeon), summing to 48 s.", "Together these used 25 vCPU-minutes."]}}